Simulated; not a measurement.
{"material": "amorphous Ta₀.₈Hf₀.₂O₂.₄ on monolayer WSe₂", "family": "amorphous insulators on monolayer channels", "design": {"channel": "WSe2", "host": "Ta", "guest": "Hf", "share": 0.2, "nitrogen": 0}, "what": "one cell of amorphous Ta₀.₈Hf₀.₂O₂.₄", "formula": "Hf6Ta24O72", "method": "Quenched from the melt with the learned potential PET-MAD, which also gave the vibrations, and relaxed with its cell in r²SCAN (our DFT code). The gap with vibrations is from one snapshot, so its difference from the gap at rest is noisy. A gap is at Γ. It passes over one filled level for every 20 anions, and up to as many empty ones that are spread over fewer than ten atoms. The optical permittivity is from r²SCAN in VASP.", "check_against_measurements": {"summary": "This method failed its check, against 20 barriers for holes by photoemission on MoS₂ and WS₂ of one or more layers. A change of insulator was 1.31 eV off (root mean square), where 0.5 was allowed and predicting no change gives 1.28. The values were 1.0 eV off, and the worst, one each of TiO₂ and ZnO, 2.5 eV. Three changes of channel on silica were 0.95 eV off, against 0.57. Six conduction edges by internal photoemission were from 0.4 eV too low to 1.4 eV too high. These figures are from before hydrogen was tethered to the anions in the melt. The channel's gap, which the barrier for electrons subtracts, is unchecked, as are the density, the permittivity and the bonds.", "properties": {}}, "caveats": ["By our own rule, a cell is partly crystallised if its cations' strongest Bragg peak is over half a perfect crystal's. Glassy ones have 0.15 to 0.4 of it, and some lie between.", "The hybrid's gaps of these glasses can miss those of real films by about 2 eV either way. Silica's is 9.9 eV against a measured 8.9 (Afanas'ev and Stesmans, 2000)."], "quench_ps": 13.8, "partly_crystallised": false, "density_g_cm3": 6.773, "optical_permittivity_zz": 3.554, "gap_ev": {"r2scan": 4.284, "hse06": 5.36, "dielectric_dependent_pbe0": 6.425, "dielectric_dependent_pbe0_with_vibrations": 5.999}, "cations": {"Hf": {"anions_around": 5.5, "median_bond_angstrom": 2.052}, "Ta": {"anions_around": 5.458, "median_bond_angstrom": 1.936}}, "largest_force_left_ev_angstrom": 0.025, "structure_from_learned_potential": {"lattice_angstrom": [[11.709, 0.0, 0.0], [0.0, 11.709, 0.0], [0.0, 0.0, 11.709]], "sites_fractional": [["Hf", 0.0904, 0.1407, 0.1851], ["O", 0.8992, 0.5516, 0.4248], ["Ta", 0.8484, 0.5437, 0.0125], ["O", 0.4376, 0.5076, 0.3718], ["Ta", 0.3748, 0.2306, 0.1888], ["O", 0.1981, 0.5469, 0.1483], ["O", 0.3696, 0.3938, 0.209], ["Ta", 0.3234, 0.5558, 0.2495], ["O", 0.4115, 0.6554, 0.1725], ["O", 0.7622, 0.0784, 0.7954], ["O", 0.0023, 0.294, 0.8687], ["Ta", 0.879, 0.0295, 0.3785], ["O", 0.598, 0.9405, 0.9121], ["O", 0.8308, 0.326, 0.7242], ["O", 0.241, 0.5742, 0.8828], ["Ta", 0.3838, 0.4748, 0.8425], ["Ta", 0.509, 0.8648, 0.199], ["Ta", 0.1415, 0.7852, 0.3464], ["Hf", 0.2979, 0.9162, 0.7289], ["Hf", 0.9163, 0.8117, 0.1178], ["O", 0.8352, 0.6087, 0.8344], ["O", 0.8352, 0.6669, 0.1176], ["O", 0.8635, 0.4169, 0.1109], ["O", 0.3758, 0.1684, 0.0444], ["O", 0.2448, 0.7715, 0.0466], ["O", 0.8132, 0.282, 0.5027], ["O", 0.2435, 0.6624, 0.3478], ["O", 0.5365, 0.4037, 0.7847], ["O", 0.0322, 0.2584, 0.0901], ["Hf", 0.6976, 0.4904, 0.7881], ["O", 0.5525, 0.2729, 0.4195], ["O", 0.511, 0.163, 0.8557], ["Ta", 0.9966, 0.0121, 0.6262], ["Ta", 0.5761, 0.1314, 0.3448], ["O", 0.3693, 0.294, 0.6011], ["O", 0.4097, 0.1002, 0.2817], ["O", 0.4297, 0.8508, 0.3351], ["Ta", 0.195, 0.6005, 0.7075], ["Ta", 0.9057, 0.2991, 0.9964], ["O", 0.8348, 0.0409, 0.5496], ["Ta", 0.4712, 0.2511, 0.7238], ["O", 0.3604, 0.108, 0.7035], ["O", 0.1737, 0.9115, 0.862], ["Ta", 0.798, 0.4382, 0.4973], ["O", 0.8451, 0.7012, 0.5994], ["O", 0.3668, 0.9732, 0.8895], ["O", 0.5985, 0.983, 0.2392], ["O", 0.8315, 0.1612, 0.0051], ["O", 0.6258, 0.0997, 0.043], ["Ta", 0.2452, 0.9193, 0.9999], ["O", 0.2227, 0.2207, 0.2398], ["O", 0.2685, 0.1196, 0.4559], ["O", 0.9589, 0.1575, 0.6836], ["O", 0.3393, 0.3276, 0.8331], ["O", 0.7359, 0.8163, 0.7892], ["Ta", 0.9892, 0.6164, 0.5449], ["O", 0.9542, 0.8914, 0.721], ["O", 0.6066, 0.2163, 0.6519], ["O", 0.1457, 0.0091, 0.0916], ["Ta", 0.7419, 0.0319, 0.9446], ["Ta", 0.8746, 0.7439, 0.7459], ["O", 0.8333, 0.9204, 0.0115], ["O", 0.0567, 0.7688, 0.219], ["O", 0.946, 0.4584, 0.6022], ["O", 0.5095, 0.04, 0.4595], ["O", 0.5423, 0.2564, 0.2162], ["O", 0.3241, 0.9112, 0.5528], ["O", 0.026, 0.6651, 0.71], ["Ta", 0.5536, 0.6114, 0.0682], ["O", 0.1053, 0.4576, 0.7512], ["Ta", 0.4859, 0.0596, 0.9713], ["Hf", 0.7782, 0.1818, 0.6505], ["O", 0.6863, 0.4539, 0.3794], ["Ta", 0.5485, 0.4085, 0.3138], ["O", 0.2377, 0.7545, 0.7109], ["Ta", 0.2531, 0.1793, 0.6001], ["O", 0.0408, 0.7534, 0.4648], ["O", 0.7345, 0.1087, 0.3585], ["O", 0.7956, 0.4054, 0.9153], ["Ta", 0.0046, 0.3411, 0.712], ["O", 0.4111, 0.9395, 0.0905], ["O", 0.2177, 0.9246, 0.3336], ["Ta", 0.3577, 0.9793, 0.4194], ["O", 0.5966, 0.6312, 0.7704], ["O", 0.5841, 0.4935, 0.179], ["O", 0.3465, 0.5382, 0.6969], ["O", 0.4602, 0.8442, 0.7327], ["O", 0.125, 0.2731, 0.6178], ["O", 0.5056, 0.7341, 0.9576], ["O", 0.6771, 0.5711, 0.9759], ["Hf", 0.1399, 0.6329, 0.012], ["O", 0.6087, 0.7466, 0.1575], ["O", 0.4468, 0.513, 0.986], ["Ta", 0.5733, 0.7819, 0.8212], ["O", 0.9693, 0.134, 0.3015], ["O", 0.8751, 0.9125, 0.2734], ["O", 0.158, 0.0346, 0.6555], ["O", 0.0166, 0.9816, 0.4679], ["O", 0.0039, 0.5318, 0.9786], ["O", 0.0183, 0.7578, 0.9964], ["O", 0.7116, 0.4903, 0.618], ["O", 0.1473, 0.5729, 0.553]]}, "structure_after_r2scan": {"lattice_angstrom": [[11.6, 0.224, -0.007], [0.224, 11.329, -0.071], [-0.007, -0.071, 12.254]], "sites_fractional": [["Hf", 0.0947, 0.138, 0.2029], ["O", 0.9256, 0.5118, 0.4322], ["Ta", 0.8699, 0.5609, 0.9882], ["O", 0.4497, 0.5471, 0.3677], ["Ta", 0.3747, 0.2456, 0.1879], ["O", 0.2134, 0.5666, 0.1473], ["O", 0.3752, 0.4124, 0.2318], ["Ta", 0.3297, 0.5893, 0.2564], ["O", 0.4207, 0.6844, 0.1765], ["O", 0.7549, 0.0595, 0.7855], ["O", 0.0005, 0.2716, 0.8731], ["Ta", 0.8764, 0.0481, 0.3734], ["O", 0.5941, 0.9259, 0.9007], ["O", 0.8146, 0.3129, 0.7361], ["O", 0.2559, 0.5625, 0.8819], ["Ta", 0.4226, 0.487, 0.8416], ["Ta", 0.5123, 0.8661, 0.2077], ["Ta", 0.1216, 0.8181, 0.367], ["Hf", 0.2833, 0.9125, 0.7312], ["Hf", 0.926, 0.8386, 0.1176], ["O", 0.8305, 0.5961, 0.818], ["O", 0.8708, 0.6841, 0.0985], ["O", 0.9228, 0.4351, 0.0772], ["O", 0.3858, 0.181, 0.0479], ["O", 0.2776, 0.7682, 0.9968], ["O", 0.8063, 0.2761, 0.5161], ["O", 0.2382, 0.6933, 0.3446], ["O", 0.5574, 0.3755, 0.7879], ["O", 0.9876, 0.2066, 0.1021], ["Hf", 0.707, 0.4642, 0.7797], ["O", 0.537, 0.2912, 0.4164], ["O", 0.5069, 0.1373, 0.8555], ["Ta", 0.9894, 0.9944, 0.6115], ["Ta", 0.5692, 0.1428, 0.3427], ["O", 0.3615, 0.2874, 0.6174], ["O", 0.3995, 0.1175, 0.2824], ["O", 0.4332, 0.854, 0.3412], ["Ta", 0.1982, 0.5835, 0.723], ["Ta", 0.9027, 0.2888, 0.9911], ["O", 0.8351, 0.0378, 0.5361], ["Ta", 0.4646, 0.234, 0.7366], ["O", 0.3453, 0.0948, 0.7109], ["O", 0.1429, 0.9312, 0.8421], ["Ta", 0.796, 0.4352, 0.5017], ["O", 0.8444, 0.6762, 0.5796], ["O", 0.3409, 0.9696, 0.9006], ["O", 0.5976, 0.9898, 0.2539], ["O", 0.7912, 0.1765, 0.9784], ["O", 0.6137, 0.0745, 0.0436], ["Ta", 0.2006, 0.913, 0.9809], ["O", 0.2127, 0.2512, 0.2095], ["O", 0.2684, 0.1308, 0.4596], ["O", 0.9516, 0.1408, 0.6797], ["O", 0.3627, 0.3369, 0.8355], ["O", 0.7134, 0.7868, 0.7596], ["Ta", 0.0075, 0.5903, 0.5458], ["O", 0.9376, 0.8776, 0.7013], ["O", 0.5962, 0.1966, 0.6518], ["O", 0.154, 0.0149, 0.1002], ["Ta", 0.7296, 0.0279, 0.9325], ["Ta", 0.8635, 0.7259, 0.7188], ["O", 0.8383, 0.9251, 0.9962], ["O", 0.0404, 0.7962, 0.2451], ["O", 0.9357, 0.445, 0.6207], ["O", 0.5051, 0.0522, 0.4559], ["O", 0.5459, 0.2636, 0.2189], ["O", 0.3288, 0.9093, 0.5545], ["O", 0.0213, 0.6502, 0.7025], ["Ta", 0.565, 0.6176, 0.0729], ["O", 0.1008, 0.4405, 0.7655], ["Ta", 0.4693, 0.0465, 0.9794], ["Hf", 0.7666, 0.1676, 0.6531], ["O", 0.6909, 0.4585, 0.3836], ["Ta", 0.5487, 0.4243, 0.3154], ["O", 0.2229, 0.7465, 0.7174], ["Ta", 0.2492, 0.1744, 0.6026], ["O", 0.0555, 0.7295, 0.4806], ["O", 0.733, 0.1327, 0.3558], ["O", 0.7977, 0.4112, 0.9216], ["Ta", 0.9985, 0.3292, 0.7205], ["O", 0.4234, 0.9385, 0.0986], ["O", 0.2146, 0.9484, 0.3398], ["Ta", 0.359, 0.9798, 0.4269], ["O", 0.5658, 0.5945, 0.7991], ["O", 0.5926, 0.4984, 0.1818], ["O", 0.3548, 0.537, 0.7031], ["O", 0.4428, 0.8277, 0.7445], ["O", 0.1135, 0.2652, 0.6219], ["O", 0.505, 0.7341, 0.9644], ["O", 0.6995, 0.5994, 0.9948], ["Hf", 0.1681, 0.6395, 0.0088], ["O", 0.6243, 0.7547, 0.1588], ["O", 0.4625, 0.5124, 0.9911], ["Ta", 0.5618, 0.7701, 0.8273], ["O", 0.9868, 0.1505, 0.3333], ["O", 0.8727, 0.9513, 0.2513], ["O", 0.1494, 0.0185, 0.6355], ["O", 0.0096, 0.9482, 0.4526], ["O", 0.018, 0.5972, 0.9409], ["O", 0.0681, 0.8084, 0.0261], ["O", 0.7059, 0.4893, 0.6191], ["O", 0.1601, 0.5351, 0.573]]}, "run_times": ["r²SCAN and HSE06 on the channel in our DFT code, 2 runs (3 to 12 atoms): 24 to 45 s each on 16 vCPUs (AMD EPYC, Intel Xeon).", "melt, quench and vibrations of the glass with PET-MAD, 6 runs (102 atoms): 1,448 to 2,273 s each on 4 vCPUs (AMD EPYC).", "r²SCAN relaxation of the glass in our DFT code, 6 runs (102 atoms): 154 to 651 s each on 16 vCPUs (AMD EPYC, Intel Xeon).", "levels of the glass in our DFT code, once with HSE06 and twice with dielectric-dependent PBE0, 6 runs (102 atoms): 283 to 591 s each on 16 vCPUs (AMD EPYC, Intel Xeon).", "melt and quench of the film with PET-MAD, 16 runs (131 atoms): 1,069 to 2,166 s each on 4 vCPUs (AMD EPYC, Intel Xeon).", "relaxation of the sheet on the film with PET-MAD and D3, 16 runs (167 atoms): 312 to 773 s each on 4 vCPUs (AMD EPYC, Intel Xeon).", "r²SCAN+rVV10 relaxation of the stack in our DFT code, 16 runs (167 atoms): 87 to 355 s each on 16 vCPUs (AMD EPYC, Intel Xeon)."]}